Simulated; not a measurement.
{"material": "amorphous MgSiO₃ on 4H-SiC", "family": "amorphous insulators on GaN and silicon carbide", "design": {"channel": "4H-SiC", "host": "Si", "guest": "Mg", "share": 0.5, "nitrogen": 0}, "what": "one cell of amorphous MgSiO₃", "formula": "Mg24O72Si24", "method": "Quenched from the melt with the learned potential PET-MAD, which also gave the vibrations, and relaxed with its cell in r²SCAN (our DFT code). The gap with vibrations is from one snapshot, so its difference from the gap at rest is noisy. A gap is at Γ. It passes over one filled level for every 20 anions, and up to as many empty ones that are spread over fewer than ten atoms. The optical permittivity is from r²SCAN in VASP.", "check_against_measurements": {"summary": "Barriers for holes were compared with 18 photoemission values from three groups, mostly of simple oxides on GaN. A change of insulator within one group's values was 0.63 eV off, against 1.03 eV for predicting no change, but among the metal oxides alone it was hardly better than predicting no change. Barriers for electrons failed the same check (1.6 eV off, no better than no change), and oxynitrides, the interface's own dipole and the other properties are unchecked.", "properties": {"barrier for holes": {"bar": "missed, with an error in a change of 0.63 eV, where 0.5 was allowed and predicting no change gives 1.03", "least_change_taken_as_resolved": "0.65 eV"}}, "failed": {"barrier for electrons": "an error in a change of 1.63 eV, against a bar of 0.50 and 1.60 for predicting no change"}}, "caveats": ["The hybrid's gaps of these glasses can miss those of real films by about 2 eV either way. Silica's is 9.9 eV against a measured 8.9 (Afanas'ev and Stesmans, 2000), and MgO's barriers on GaN are 2.3 eV for holes and 0.1 for electrons, against a measured 1.2 and 2.8 (Supardan and colleagues, 2019)."], "caution": "Some of these results are doubtful; see the notes after them.", "quench_ps": 13.8, "partly_crystallised": false, "density_g_cm3": 2.564, "optical_permittivity_zz": 2.396, "gap_ev": {"r2scan": 4.551, "hse06": 5.648, "dielectric_dependent_pbe0": 8.056, "dielectric_dependent_pbe0_with_vibrations": 7.664}, "cations": {"Mg": {"anions_around": 4.625, "median_bond_angstrom": 2.024}, "Si": {"anions_around": 4.042, "median_bond_angstrom": 1.628}}, "largest_force_left_ev_angstrom": 0.045, "structure_from_learned_potential": {"lattice_angstrom": [[11.619, 0.0, 0.0], [0.0, 11.619, 0.0], [0.0, 0.0, 11.619]], "sites_fractional": [["Mg", 0.6463, 0.0847, 0.8714], ["O", 0.3751, 0.8397, 0.9712], ["Mg", 0.0123, 0.4482, 0.9394], ["O", 0.1718, 0.1891, 0.3725], ["O", 0.2415, 0.6083, 0.6079], ["O", 0.3091, 0.9619, 0.3489], ["O", 0.611, 0.5417, 0.506], ["Mg", 0.5979, 0.71, 0.4468], ["O", 0.496, 0.1633, 0.7949], ["Mg", 0.7875, 0.9257, 0.0831], ["O", 0.5471, 0.1314, 0.5785], ["Si", 0.8695, 0.1391, 0.4915], ["O", 0.3124, 0.4276, 0.0031], ["O", 0.9334, 0.7084, 0.2765], ["Si", 0.2409, 0.3052, 0.0268], ["O", 0.4891, 0.0362, 0.9621], ["O", 0.7349, 0.8046, 0.203], ["O", 0.631, 0.6592, 0.0568], ["O", 0.8966, 0.6085, 0.7341], ["O", 0.2717, 0.7976, 0.5098], ["O", 0.8819, 0.2362, 0.5909], ["O", 0.8372, 0.4468, 0.9068], ["O", 0.4433, 0.5584, 0.7976], ["O", 0.7507, 0.3157, 0.1464], ["O", 0.4447, 0.4157, 0.1882], ["Mg", 0.0173, 0.7058, 0.1294], ["Si", 0.6678, 0.4339, 0.4426], ["O", 0.5817, 0.3694, 0.3531], ["Mg", 0.0197, 0.9251, 0.2631], ["Mg", 0.6996, 0.3887, 0.9928], ["Si", 0.6986, 0.8721, 0.8154], ["Si", 0.0894, 0.6959, 0.9162], ["Si", 0.6814, 0.1975, 0.115], ["O", 0.1152, 0.3907, 0.075], ["O", 0.562, 0.8712, 0.107], ["O", 0.0568, 0.418, 0.7736], ["Si", 0.2444, 0.2631, 0.2876], ["Si", 0.2765, 0.9204, 0.2146], ["O", 0.0393, 0.5622, 0.4851], ["O", 0.981, 0.4414, 0.2533], ["O", 0.5419, 0.7085, 0.2775], ["Mg", 0.8527, 0.3355, 0.2778], ["Mg", 0.1353, 0.1569, 0.5351], ["O", 0.7386, 0.0767, 0.1522], ["Si", 0.4293, 0.4783, 0.0641], ["O", 0.5084, 0.3534, 0.6851], ["O", 0.7909, 0.4547, 0.383], ["O", 0.1571, 0.2435, 0.9321], ["Si", 0.6152, 0.0269, 0.5094], ["O", 0.945, 0.8888, 0.1166], ["Mg", 0.5259, 0.8393, 0.6758], ["O", 0.7591, 0.0507, 0.5177], ["O", 0.5556, 0.2073, 0.1896], ["O", 0.6639, 0.2143, 0.9784], ["Mg", 0.2833, 0.5597, 0.7654], ["Mg", 0.1922, 0.4819, 0.4618], ["Si", 0.8214, 0.7831, 0.3131], ["Si", 0.4515, 0.924, 0.0416], ["Mg", 0.5656, 0.6278, 0.8997], ["Mg", 0.1054, 0.7138, 0.5207], ["O", 0.2253, 0.0183, 0.5552], ["O", 0.1386, 0.197, 0.7213], ["Si", 0.3384, 0.6731, 0.5283], ["Mg", 0.9492, 0.9102, 0.5004], ["Mg", 0.9201, 0.5631, 0.3647], ["O", 0.2785, 0.3859, 0.7586], ["O", 0.203, 0.4016, 0.2958], ["O", 0.1363, 0.3578, 0.5741], ["O", 0.8652, 0.9157, 0.3475], ["O", 0.8454, 0.1864, 0.3632], ["O", 0.6014, 0.7718, 0.8136], ["O", 0.3842, 0.9923, 0.1518], ["O", 0.8159, 0.8228, 0.7554], ["O", 0.5931, 0.052, 0.3726], ["O", 0.1555, 0.972, 0.1754], ["O", 0.3302, 0.5974, 0.4111], ["O", 0.8322, 0.4205, 0.6813], ["O", 0.2504, 0.2364, 0.1504], ["Si", 0.805, 0.5127, 0.7886], ["Si", 0.9263, 0.748, 0.7249], ["O", 0.2879, 0.0727, 0.8438], ["Si", 0.5549, 0.2248, 0.6824], ["Si", 0.4038, 0.1273, 0.8947], ["Si", 0.1076, 0.4626, 0.1983], ["O", 0.1391, 0.5949, 0.1879], ["O", 0.2086, 0.6344, 0.8875], ["Si", 0.226, 0.9237, 0.4604], ["Si", 0.4973, 0.3135, 0.2626], ["O", 0.6852, 0.3286, 0.5359], ["O", 0.1265, 0.7859, 0.0167], ["O", 0.9863, 0.0698, 0.5079], ["O", 0.3998, 0.6086, 0.0933], ["O", 0.4648, 0.6979, 0.5809], ["O", 0.0342, 0.7673, 0.8094], ["O", 0.3725, 0.2407, 0.9653], ["O", 0.5793, 0.8946, 0.5281], ["O", 0.7627, 0.7201, 0.4183], ["Mg", 0.752, 0.0483, 0.3146], ["Mg", 0.072, 0.9439, 0.0228], ["O", 0.0677, 0.0382, 0.8887], ["O", 0.0994, 0.8753, 0.4127], ["Si", 0.1576, 0.3403, 0.7134], ["O", 0.5371, 0.4466, 0.9805], ["Mg", 0.2843, 0.7161, 0.0336], ["O", 0.2939, 0.7861, 0.2015], ["Mg", 0.5448, 0.5287, 0.6659], ["Mg", 0.4501, 0.075, 0.2917], ["Si", 0.772, 0.303, 0.6392], ["Mg", 0.3786, 0.6526, 0.2573], ["O", 0.6941, 0.2277, 0.7277], ["O", 0.6342, 0.9713, 0.7401], ["O", 0.9972, 0.6124, 0.9788], ["O", 0.6736, 0.5457, 0.7844], ["O", 0.732, 0.9421, 0.9307], ["Mg", 0.9928, 0.4755, 0.6242], ["Si", 0.1573, 0.1294, 0.8473], ["O", 0.387, 0.2448, 0.3224], ["Si", 0.6087, 0.746, 0.159], ["Mg", 0.4276, 0.3902, 0.8413], ["O", 0.9723, 0.7802, 0.5984]]}, "structure_after_r2scan": {"lattice_angstrom": [[11.67, -0.119, 0.066], [-0.119, 11.52, 0.06], [0.066, 0.06, 11.608]], "sites_fractional": [["Mg", 0.6472, 0.0872, 0.8686], ["O", 0.3725, 0.8332, 0.9743], ["Mg", 0.0119, 0.4479, 0.9375], ["O", 0.1669, 0.1888, 0.3713], ["O", 0.2374, 0.6129, 0.6134], ["O", 0.3094, 0.9663, 0.347], ["O", 0.6098, 0.5436, 0.5055], ["Mg", 0.5949, 0.7151, 0.4494], ["O", 0.4942, 0.1595, 0.7923], ["Mg", 0.7914, 0.929, 0.0809], ["O", 0.546, 0.132, 0.5765], ["Si", 0.8692, 0.139, 0.491], ["O", 0.315, 0.4267, 0.0028], ["O", 0.9277, 0.7068, 0.2782], ["Si", 0.2415, 0.303, 0.0256], ["O", 0.4876, 0.0324, 0.9589], ["O", 0.7344, 0.8087, 0.2048], ["O", 0.6368, 0.6575, 0.06], ["O", 0.8987, 0.6101, 0.7369], ["O", 0.2731, 0.7995, 0.5058], ["O", 0.8811, 0.2391, 0.5877], ["O", 0.8373, 0.4445, 0.9057], ["O", 0.4444, 0.56, 0.7996], ["O", 0.7483, 0.3175, 0.1464], ["O", 0.4456, 0.4144, 0.1887], ["Mg", 0.0114, 0.7066, 0.1297], ["Si", 0.6665, 0.4368, 0.4415], ["O", 0.5793, 0.3692, 0.3549], ["Mg", 0.0217, 0.9319, 0.2621], ["Mg", 0.6985, 0.3912, 0.9934], ["Si", 0.7031, 0.8746, 0.8144], ["Si", 0.0876, 0.6953, 0.9174], ["Si", 0.6794, 0.1978, 0.1149], ["O", 0.117, 0.389, 0.0724], ["O", 0.5618, 0.8683, 0.1045], ["O", 0.058, 0.4155, 0.7727], ["Si", 0.2438, 0.2619, 0.2861], ["Si", 0.2772, 0.92, 0.2146], ["O", 0.042, 0.5603, 0.4824], ["O", 0.9836, 0.4373, 0.2524], ["O", 0.542, 0.7085, 0.2791], ["Mg", 0.8498, 0.3358, 0.2764], ["Mg", 0.1342, 0.1576, 0.5356], ["O", 0.7379, 0.0777, 0.1516], ["Si", 0.4302, 0.4786, 0.0652], ["O", 0.508, 0.3538, 0.6848], ["O", 0.7884, 0.4588, 0.3782], ["O", 0.1581, 0.24, 0.9323], ["Si", 0.6138, 0.0271, 0.5095], ["O", 0.9464, 0.8897, 0.1175], ["Mg", 0.5278, 0.8372, 0.6803], ["O", 0.7567, 0.0511, 0.5177], ["O", 0.5541, 0.2057, 0.1915], ["O", 0.6605, 0.215, 0.9787], ["Mg", 0.2846, 0.5619, 0.7687], ["Mg", 0.1927, 0.4799, 0.4582], ["Si", 0.8197, 0.7858, 0.3148], ["Si", 0.4513, 0.9193, 0.041], ["Mg", 0.5688, 0.6261, 0.9024], ["Mg", 0.1066, 0.7141, 0.5188], ["O", 0.225, 0.0204, 0.5547], ["O", 0.1402, 0.1955, 0.721], ["Si", 0.3361, 0.6748, 0.5314], ["Mg", 0.9487, 0.9084, 0.4994], ["Mg", 0.9259, 0.5588, 0.3623], ["O", 0.2793, 0.3868, 0.7579], ["O", 0.2052, 0.4022, 0.2909], ["O", 0.1387, 0.3569, 0.5733], ["O", 0.8688, 0.9191, 0.3455], ["O", 0.8476, 0.1863, 0.3619], ["O", 0.6068, 0.7712, 0.8159], ["O", 0.387, 0.9898, 0.1502], ["O", 0.8208, 0.8267, 0.7551], ["O", 0.5936, 0.051, 0.3721], ["O", 0.1592, 0.9722, 0.1726], ["O", 0.3286, 0.5965, 0.4154], ["O", 0.833, 0.4221, 0.6802], ["O", 0.25, 0.2338, 0.1496], ["Si", 0.8054, 0.5122, 0.7884], ["Si", 0.9297, 0.7505, 0.7267], ["O", 0.2853, 0.069, 0.8455], ["Si", 0.5539, 0.225, 0.6805], ["Si", 0.4025, 0.124, 0.8939], ["Si", 0.1092, 0.4611, 0.1949], ["O", 0.1377, 0.5961, 0.1831], ["O", 0.2031, 0.6286, 0.891], ["Si", 0.2264, 0.9264, 0.4594], ["Si", 0.4964, 0.3124, 0.2639], ["O", 0.6857, 0.331, 0.5351], ["O", 0.126, 0.7849, 0.0177], ["O", 0.984, 0.0697, 0.5099], ["O", 0.4003, 0.6087, 0.0963], ["O", 0.4619, 0.6977, 0.5839], ["O", 0.036, 0.7703, 0.8116], ["O", 0.3725, 0.2388, 0.9633], ["O", 0.5755, 0.8937, 0.5296], ["O", 0.7583, 0.7324, 0.4252], ["Mg", 0.7524, 0.0474, 0.3142], ["Mg", 0.0748, 0.9428, 0.0219], ["O", 0.0631, 0.0361, 0.8871], ["O", 0.1006, 0.8773, 0.4111], ["Si", 0.1593, 0.3399, 0.7128], ["O", 0.5377, 0.4493, 0.981], ["Mg", 0.2777, 0.7091, 0.0415], ["O", 0.2919, 0.7843, 0.2072], ["Mg", 0.5453, 0.5301, 0.6669], ["Mg", 0.4525, 0.0727, 0.2903], ["Si", 0.7718, 0.3042, 0.637], ["Mg", 0.3804, 0.6528, 0.2607], ["O", 0.692, 0.2281, 0.7266], ["O", 0.6384, 0.9721, 0.738], ["O", 0.9915, 0.6124, 0.98], ["O", 0.6746, 0.5436, 0.785], ["O", 0.7348, 0.9461, 0.929], ["Mg", 0.996, 0.4735, 0.6237], ["Si", 0.1566, 0.1269, 0.8467], ["O", 0.3842, 0.2427, 0.3229], ["Si", 0.6107, 0.7457, 0.1601], ["Mg", 0.427, 0.3898, 0.8418], ["O", 0.9766, 0.7797, 0.599]]}, "notes_on_the_results": {"known_limit": "Against 12 measured cases on GaN and SiC, ten of this method's conduction edges were within about 0.8 eV, as often high as low. MgO's was about 3 eV too low, and that of an oxide of Al and Ti 1.5 eV too high. So a change in the barrier for electrons between insulators was no better than predicting none. "}, "run_times": ["r²SCAN and HSE06 on the channel's crystal in our DFT code (8 atoms): 8 s on 16 vCPUs (Intel Xeon).", "melt, quench and vibrations of the glass with PET-MAD, 6 runs (120 atoms): 3,242 to 4,259 s each on 4 vCPUs (AMD EPYC).", "r²SCAN relaxation of the glass in our DFT code, 6 runs (120 atoms): 161 to 710 s each on 16 vCPUs (Intel Xeon).", "levels of the glass in our DFT code, once with HSE06 and twice with dielectric-dependent PBE0, 6 runs (120 atoms): 285 to 844 s each on 16 vCPUs (AMD EPYC, Intel Xeon).", "melt and quench of the insulator on the channel with PET-MAD, 10 runs (295 atoms): 718 to 3,267 s each on 16 vCPUs (AMD EPYC, Intel Xeon).", "r²SCAN relaxation of the stack in our DFT code, 10 runs (391 atoms): 131 to 776 s each on 16 vCPUs (AMD EPYC, Intel Xeon)."]}